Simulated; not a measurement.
{"formula": "Nb12O29(SeO4)", "space_group": "C2", "property": "refractive index and optical absorption", "method": {"name": "r²SCAN by independent particles, moved to HSE06's gap, without excitons, local fields, phonons or spin–orbit coupling", "program": "dft", "known_error": "In our tests on 54 crystals with direct gaps over 1.2 eV, it missed the refractive index measured below the gap by 3% on average, while Abbe numbers were about a quarter too high, and absorption near the edge was often only half the measured."}, "notes": ["The onsets share the error of HSE06's gap. In our tests on 25 oxides of early transition metals to which it gave 2 to 4 eV, HSE06 missed the measured gap, mostly an edge of absorption, by 0.4 eV on average, and was usually too wide.", "Coordinates of k are in the reciprocal axes of the conventional cell.", "The remaining notes are on the crystal's structure and ground state.", "The gap in r²SCAN is typically 20 to 30% too narrow, by our tests."], "structure": {"cell": {"a": 22.306, "b": 3.826, "c": 17.747, "beta": 123.4}, "sites": [["Nb", "4c", 0.0385, 0, 0.289], ["Nb", "4c", 0.082, 0.9647, 0.6203], ["Nb", "4c", 0.129, 0.5028, 0.2267], ["Nb", "4c", 0.1298, 0.0098, 0.9548], ["Nb", "4c", 0.2039, 0.001, 0.5309], ["Nb", "4c", 0.2495, 0.5114, 0.1351], ["Se", "2a", 0, 0.2572, 0], ["O", "2b", 0, -0.0067, 0.5], ["O", "4c", 0.0237, 0.998, 0.6745], ["O", "4c", 0.0277, 0.4908, 0.0913], ["O", "4c", 0.0477, 0.0054, 0.8447], ["O", "4c", 0.0503, 0.4999, 0.2698], ["O", "4c", 0.0687, 0.0219, 0.0183], ["O", "4c", 0.0902, 0.4922, 0.6315], ["O", "4c", 0.1043, 0.9972, 0.2274], ["O", "4c", 0.1242, 0.9989, 0.4049], ["O", "4c", 0.147, 0.5159, 0.9912], ["O", "4c", 0.1483, -0.0006, 0.5761], ["O", "4c", 0.1747, 0.0022, 0.7511], ["O", "4c", 0.1786, 0.51, 0.173], ["O", "4c", 0.1951, 0.0185, 0.9201], ["O", "4c", 0.2049, 0.4948, 0.3453], ["O", "4c", 0.2223, 0.499, 0.521], ["O", "4c", 0.2245, 0.0132, 0.1023]], "relaxed_in": "r²SCAN", "starting_structure": "a guess, made by putting other elements into another crystal's structure, and relaxing or resizing it with learned potentials"}, "values": {"refractive_index_at_long_wavelengths": 2.17, "electronic_permittivity": 4.69, "refractive_index_at_589_nm": 2.24, "refractive_index_at_589_nm_by_polarisation": {"at 20° from a": 2.23, "along b": 2.23, "at 54° from c": 2.27}, "birefringence_at_long_wavelengths": 0.042, "birefringence_at_589_nm": 0.047, "abbe_number": 21, "onset_of_direct_absorption_at_1_per_μm_eV": 4.21, "onset_above_band_gap_eV": 0.74, "onset_of_direct_absorption_at_10_per_μm_eV": 4.48, "direct_absorption_at_589_nm_per_μm": 0, "efficiency_of_an_ideal_solar_cell_0.5_μm_thick_by_direct_absorption_percent": 0.1}, "ground_state": {"method": "r²SCAN", "program": "dft", "energy_above_hull_meV_per_atom": 0, "magnetic_order": "none"}, "notes_on_the_results": {"notes": ["Every transition is moved up by 0.94 eV, which makes the least direct gap 3.59 eV, as in HSE06. The band gap in HSE06 is 3.47 eV, and without phonons nothing is absorbed between the two.", "The transition across r²SCAN's least direct gap, at a point near k = (0.5, 0, −0.28), is forbidden or nearly so: its Kane energy 2|p|²/m is under 0.01 eV. The first transition at that point whose mean Kane energy is 1 eV or more lies 0.91 eV higher.", "Direct absorption that is under 1 per μm, but can still matter in a thick piece, begins at the least direct gap of 3.59 eV.", "Some polarisation reaches 1 per μm at 4.11 eV, and at 4.24 eV all of them do, a spread of 0.13 eV. The first polarisation lies along b and the last at 3° from a, 90° apart.", "Up to 11 eV, the mean ε₂, smoothed by 0.1 eV, has peaks of 7.0 at 5.4 eV, 8.0 at 6.5 eV and 4.6 at 9.7 eV."]}, "run_times": {"this_property": ["HSE06 single point with band energies (46 atoms, 24 k-points, bands at 9 k-points): 2.0 min on 32 vCPUs (AMD EPYC).", "r²SCAN single point with independent-particle optics (46 atoms, 40 k-points, 20-point k-mesh for the optics, 381 bands, k·p interpolation between the k-points): 2.3 min on 16 vCPUs (AMD EPYC).", "r²SCAN single point with independent-particle optics (46 atoms, 40 k-points, 1 k-point for the optics, 132 empty bands): 63 s on 16 vCPUs (AMD EPYC).", "Together these used 2.0 vCPU-hours."]}}